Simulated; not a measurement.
{"formula": "C15H17NO2S", "space_group": "P-1", "property": "band gap", "method": {"name": "HSE06, without phonons or spin–orbit coupling, but for the values that name the coupling", "program": "dft", "known_error": "In our tests on crystals of molecules or rare-gas atoms, HSE06's gap was 2 to 4.6 eV narrower than our G₀W₀'s and 3.8 narrower than one measured band gap, though 0.3 above one edge of absorption."}, "notes": ["HSE06's band edges were sought on its k-mesh, at points where the ground state's bands lie at or near their edges, and where its own levels pointed to a narrower gap. So a place that symmetry doesn't fix is usually taken from those bands, and is only rough.", "Coordinates of k are in the reciprocal axes of the conventional cell."], "values": {"band_gap_eV": 4.48, "gap_type": "indirect, but nearly direct", "valence_top_at": "zone-boundary point k = (0, 0.5, 0.5)", "conduction_bottom_at": "near k = (−0.28, 0.32, 0.36)", "least_direct_gap_eV": 4.49, "least_direct_gap_at": "near k = (−0.08, 0.27, 0.45)", "band_gap_with_spin_orbit_eV": 4.48}, "structure": {"cell": {"a": 8.505, "b": 9.031, "c": 10.134, "alpha": 70.32, "beta": 82.82, "gamma": 66.86}, "sites": [["C", "2i", 0.0387, 0.3505, 0.2918], ["C", "2i", 0.0871, 0.0065, 0.6827], ["C", "2i", 0.0839, 0.8427, 0.9381], ["C", "2i", 0.1125, 0.4929, 0.7065], ["C", "2i", 0.1638, 0.7403, 0.0662], ["C", "2i", 0.1768, 0.8913, 0.8193], ["C", "2i", 0.1784, 0.3642, 0.8321], ["C", "2i", 0.1901, 0.4703, 0.5809], ["C", "2i", 0.3149, 0.2154, 0.8336], ["C", "2i", 0.3274, 0.3224, 0.58], ["C", "2i", 0.341, 0.6781, 0.0804], ["C", "2i", 0.3551, 0.8292, 0.8341], ["C", "2i", 0.3885, 0.1959, 0.7067], ["C", "2i", 0.4237, 0.5635, 0.2196], ["C", "2i", 0.4357, 0.7224, 0.9621], ["H", "2i", -0.0156, 0.7104, 0.7764], ["H", "2i", 0.0544, 0.1096, 0.0704], ["H", "2i", 0.0511, 0.9556, 0.3043], ["H", "2i", 0.0721, 0.2581, 0.3959], ["H", "2i", 0.1509, 0.3816, 0.2496], ["H", "2i", 0.087, 0.7086, 0.1572], ["H", "2i", 0.1171, 0.121, 0.6438], ["H", "2i", 0.124, 0.946, 0.6005], ["H", "2i", 0.1214, 0.3806, 0.9308], ["H", "2i", 0.1417, 0.5697, 0.4826], ["H", "2i", 0.3648, 0.1175, 0.9318], ["H", "2i", 0.3867, 0.3049, 0.4826], ["H", "2i", 0.385, 0.4545, 0.2576], ["H", "2i", 0.3851, 0.6299, 0.2979], ["H", "2i", 0.426, 0.327, 0.0321], ["H", "2i", 0.4373, 0.4846, 0.7863], ["H", "2i", 0.4043, 0.906, 0.6201], ["O", "2i", 0.3474, 0.0631, 0.1655], ["O", "2i", 0.3615, 0.9756, 0.4251], ["N", "2i", 0.4586, 0.8712, 0.7159], ["S", "2i", 0.4467, -0.0024, 0.2915]], "relaxed_in": "r²SCAN+rVV10", "starting_structure": "a measured one from the Crystallography Open Database"}, "ground_state": {"method": "r²SCAN+rVV10", "program": "dft", "energy_above_hull_meV_per_atom": 164, "band_gap_eV": 3.71, "magnetic_order": "none"}, "notes_on_the_results": {"notes": ["At their nearest, the two edges' k-points lie 0.21 Å⁻¹ apart.", "Spin–orbit coupling doesn't change the gap in r²SCAN on this structure, and so is taken not to change HSE06's.", "The remaining notes are on the crystal's structure and ground state.", "Its volume ends 8% smaller and its cell's b ends 7% shorter than in the measured structure from which it began. The calculation leaves out thermal and zero-point expansion."]}, "run_times": {"this_property": ["HSE06 single point with band energies (72 atoms, 8 k-points, bands at 6 k-points): 63 s on 32 vCPUs (Intel Xeon).", "r²SCAN single point, 2 runs (72 atoms): 6 s (18 k-points) and 15 s (60 k-points) on 16 vCPUs (AMD EPYC).", "r²SCAN single point with band energies, 3 runs (72 atoms, 18 k-points): from 18 s (bands at 30 k-points) to 26 s (bands at 96 k-points) on 16 vCPUs (AMD EPYC), summing to 63 s.", "r²SCAN+SOC single point with band energies (72 atoms, 18 k-points, with a search for the band edges over many further k-points): 29 s on 16 vCPUs (AMD EPYC).", "Together these used 64 vCPU-minutes.", "Of these, the runs added for a study of the band edges with spin–orbit coupling (methods run: r²SCAN, r²SCAN+SOC) used 30 vCPU-minutes.", "A calculation may also rest on runs that weren't added for it."]}}